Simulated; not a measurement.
{"formula": "CoCrO4", "space_group": "Pnma", "property": "Bader charges", "method": {"name": "r²SCAN+U (U = 2.3 eV on Co and 1 eV on Cr), with Bader's analysis of the density", "program": "our DFT code", "known_error": "In our tests on over 100 crystals, our DFT code's and VASP's mean charges of an element differed by 0.01 e in the median, and by about 0.3 e at most, in perchlorates, where our DFT code's match a calculation with all the electrons."}, "notes": ["Sites are numbered by element in the order of the structure's list, and are given only where an element's atoms differ by 0.05 e or more.", "A Bader charge is not an oxidation state: in a salt it's usually smaller, and in an alloy it also counts how the atoms share the space.", "Our own script averages the atoms' charges, and gives any maximum of the density on a bond between two like atoms of a non-metal or metalloid to those atoms.", "The remaining notes are on the crystal's structure and ground state.", "In our tests on oxides, the gap in r²SCAN with a U missed measured ones by 0.5 eV on average, and was about as often too wide as too narrow.", "r²SCAN+U can choose the wrong magnetic order, or give one to a crystal that really has none."], "values": {"mean_charges_e": {"Co": 1.51, "Cr": 2.2, "O": -0.93}, "charges_of_unlike_sites_e": {"O1": -0.9, "O2": -0.85, "O3": -0.98}, "mean_basin_volumes_Å3": {"Co": 9.3, "Cr": 7.0, "O": 14.6}}, "structure": {"cell": {"a": 10.203, "b": 5.98, "c": 4.904}, "sites": [["Co", "4c", 0.2227, 0.25, 0.0653], ["Cr", "4c", 0.4088, 0.25, 0.6271], ["O", "4c", 0.0668, 0.25, 0.8202], ["O", "4c", 0.384, 0.25, 0.3023], ["O", "8d", 0.1651, 0.5297, 0.2697]], "relaxed_in": "r²SCAN+U (U = 2.3 eV on Co and 1 eV on Cr)", "starting_structure": "a calculated one from the Materials Project"}, "ground_state": {"method": "r²SCAN+U", "program": "our DFT code", "energy_above_hull_meV_per_atom": 63, "magnetic_order": "antiferromagnetic"}, "notes_on_the_results": {"notes": ["The remaining notes are on the crystal's structure and ground state.", "The crystal lies 63 meV per atom above another structure of this formula, a measured one (COD 1008104) in space group Cmcm."]}, "run_times": {"this_property": ["Our DFT code, r²SCAN+U single point with Bader charges (24 atoms, 140 k-points, spin-polarised): 79 s on 16 vCPUs (AMD EPYC)."]}}